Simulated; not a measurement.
{"formula": "NbSeI", "space_group": "R3m", "property": "a calculation that gave no result", "of": {"calculation": "the phonons' Boltzmann equation", "settings": {"functional": "r2SCAN", "temperature": 300, "grain": 100}}, "method": {"name": "the phonons' Boltzmann equation, for the crystal as relaxed in r²SCAN+rVV10", "program": "dft"}, "notes": ["The remaining notes are on the crystal's structure and ground state.", "Without a U, the gap in r²SCAN+rVV10 of a compound with moments on an open d shell can be several times too narrow.", "r²SCAN+rVV10 can choose the wrong magnetic order, or give one to a crystal that really has none."], "caution": "The crystal's structure or ground state is in some doubt; see the notes after the results.", "structure": {"cell": {"a": 7.74, "c": 18.4}, "sites": [["Nb", "3a", 0, 0, 0], ["Nb", "9b", 0.1348, 0.8652, 0.8785], ["Se", "3a", 0, 0, 0.7804], ["Se", "9b", 0.1548, 0.8452, 0.6165], ["I", "3a", 0, 0, 0.2848], ["I", "9b", 0.1626, 0.8374, 0.1165]], "relaxed_in": "r²SCAN+rVV10", "starting_structure": "a measured one from the Crystallography Open Database"}, "ground_state": {"method": "r²SCAN+rVV10", "program": "dft", "energy_above_hull_meV_per_atom": 0, "magnetic_order": "ferromagnetic", "kind_of_order_is_decided_in_this_method": false}, "notes_on_the_results": {"notes": ["The conductivity isn't settled, since in 1 of the first 2 pairs of displaced supercells the electrons settled with other magnetic moments than the crystal's at rest.", "The remaining notes are on the crystal's structure and ground state.", "The crystal's relaxation began in space group F-43m with 12 atoms in the primitive cell, and didn't keep that symmetry.", "The magnetic order is undecided, since the lowest states are too close to rank with confidence."]}, "run_times": {"this_calculation": ["Drawing of randomly displaced supercells: 1 s on 4 vCPUs (AMD EPYC).", "r²SCAN+rVV10 single point, 4 runs (spin-polarised): from 23 s (36 atoms, 9 k-points) to 76 s (60 atoms, 6 k-points) on 16 vCPUs (AMD EPYC), summing to 2.7 min.", "Together these used 43 vCPU-minutes."]}}